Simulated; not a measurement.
{"formula": "Sr2Al2SiO7", "space_group": "P2_1", "property": "orbital make-up of the electronic states", "method": {"name": "r²SCAN, with Löwdin's projections of the states", "program": "our DFT code", "known_error": "In our tests on 61 crystals, our DFT code and VASP agreed within 0.05 eV on a centre and 1 point on a share nine times in ten, but another choice of orbitals often changes a share by 10 to 60% of itself, and typically moves a centre by 0.1 eV, or by 0.3 for an early metal's d and 0.7 for a metal's p."}, "notes": ["Our DFT code projects the states on free atoms' orbitals, made orthogonal by Löwdin's method, and our own script averages over energy, so counts and shares are approximate.", "A shell's centre is the mean energy of the middle 80% of its filled states, over all its element's atoms, and its marks are the means around their 10% and 90% points. Its count includes its share of the bonds, so a formally empty shell has one too.", "What a shell has below the lowest energy that is counted, as in the 2s bands of N, O and F, is left out, so its count can be short.", "Energies are from the valence-band top, and states are counted down to −12 eV. A shell may have gaps between its marks, so its centre is a mean and needn't be a level. Weight in a distant band can pull a mark far out, and the centre too.", "The shares of the highest filled and the lowest empty state are means over any states that are degenerate with them. Those within 0.3 eV can differ, since a flatter band nearby can outweigh that state.", "The empty d shell of Sr is projected on for the shares, and not for the counts.", "The d shell of Sr is wide enough to take in part of the neighbours' states, so its weight in the filled states can be too high.", "The remaining notes are on the crystal's structure and ground state.", "The gap in r²SCAN is typically 20 to 30% too narrow, by our tests."], "caution": "Some of these results are doubtful; see the notes after them.", "values": {"filled_shells": {"Al 3p": {"electrons_per_atom": 0.7, "centre_eV": -3.13, "lower_mark_eV": -5.2, "upper_mark_eV": -1.3}, "Si 3p": {"electrons_per_atom": 0.9, "centre_eV": -4.24, "lower_mark_eV": -5.5, "upper_mark_eV": -2.3}, "O 2p": {"electrons_per_atom": 5.2, "centre_eV": -2.21, "lower_mark_eV": -4.9, "upper_mark_eV": -0.5}}, "shares_within_0.3_eV_of_the_valence_band_top_percent": {"O 2p": 92, "Sr 4d": 3, "Al 3p": 2, "the rest": 3}, "shares_within_0.3_eV_of_the_conduction_band_bottom_percent": {"Sr 4d": 6, "O 2p": 5, "Al 3p": 1, "the rest": 87}, "shares_of_the_highest_filled_state_percent": {"O 2p": 95, "Sr 4d": 2, "Al 3p": 1, "the rest": 2}, "shares_of_the_lowest_empty_state_percent": {"Sr 4d": 6, "O 2p": 2, "the rest": 91}}, "structure": {"cell": {"a": 5.268, "b": 7.836, "c": 7.846, "beta": 89.62}, "sites": [["Sr", "2a", 0.0042, 0, 0.0976], ["Sr", "2a", 0.0164, 0.6779, 0.4224], ["Al", "2a", 0.4669, 0.4763, 0.6074], ["Al", "2a", 0.499, 0.3344, 0.2466], ["Si", "2a", 0.4571, 0.1924, 0.8915], ["O", "2a", 0.2077, 0.9774, 0.388], ["O", "2a", 0.2392, 0.6932, 0.1045], ["O", "2a", 0.3141, 0.6655, 0.6788], ["O", "2a", 0.3186, 0.42, 0.4139], ["O", "2a", 0.3196, 0.2529, 0.0718], ["O", "2a", 0.3274, 0.0066, 0.8467], ["O", "2a", 0.3386, 0.3222, 0.7499]], "relaxed_in": "r²SCAN", "starting_structure": "a calculated one from the Materials Project"}, "ground_state": {"method": "r²SCAN", "program": "our DFT code", "energy_above_hull_meV_per_atom": 0, "magnetic_order": "none"}, "notes_on_the_results": {"notes": ["The rest of the states lies in shells that aren't named, such as most elements' outer s, or in no orbital, as between the atoms. At the conduction-band bottom it is so large that the named shells are a poor description. Most metals' empty p shells aren't projected on, so their neighbours' counts and shares take in part of that weight."]}, "run_times": {"this_property": ["Our DFT code, r²SCAN single point with density of states, 2 runs (24 atoms, 80 k-points, 539-point k-mesh for the density of states): 68 to 73 s each on 16 vCPUs (AMD EPYC).", "Of these, the runs added for the analysis of the shells (methods run: r²SCAN) used 18 vCPU-minutes.", "Of these, the runs added for the analysis of the band edges (methods run: r²SCAN) used 19 vCPU-minutes.", "A calculation may also rest on runs that weren't added for it."]}}